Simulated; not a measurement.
{"formula": "CaNbF6", "space_group": "C2", "property": "electric field gradients and quadrupole couplings", "method": {"name": "r²SCAN", "program": "dft", "known_error": "In our tests on 74 crystals, none a known magnet or with a U, 83 quadrupole couplings lay typically 10% from the measured ones, but small ones can be far off, and in four salts with nearly degenerate d orbitals Fe's Mössbauer splittings were mostly 1.6 to 3 times too large."}, "notes": ["The gradients are for atoms at rest. Vzz is the tensor's principal value of largest size. A coupling is the size of eQVzz/h, for the isotope's tabulated quadrupole moment Q (Stone, IAEA, INDC(NDS)-0833, 2021). A site's number counts its element's sites in the structure's order.", "The gradients are those of the magnetic state, whose order, uneven filling of the orbitals or slight distortion can give a site a gradient or an asymmetry that the structure's symmetry forbids. Where it makes a site's atoms differ, the largest is given. An NQR line leaves out the hyperfine field of that order, which would split it.", "The remaining notes are on the crystal's structure and ground state.", "r²SCAN can choose the wrong magnetic order, or give one to a crystal that really has none."], "caution": "The crystal's structure or ground state is in some doubt; see the notes after the results.", "values": {"sites": {"Ca": {"Vzz_1e21_V_per_m2": -1.54, "asymmetry": 0.6, "isotope": "43Ca", "quadrupole_coupling_size_MHz": 1.52, "highest_NQR_line_MHz": 0.314}, "Nb": {"Vzz_1e21_V_per_m2": -12.1, "asymmetry": 0.08, "Vzz_axis": "at 57° to its shortest bond (to F)", "isotope": "93Nb", "quadrupole_coupling_size_MHz": 93.7, "highest_NQR_line_MHz": 15.6}, "F1": {"Vzz_1e21_V_per_m2": 5.76, "asymmetry": 0.39}, "F2": {"Vzz_1e21_V_per_m2": 5.83, "asymmetry": 0.38}, "F3": {"Vzz_1e21_V_per_m2": 5.73, "asymmetry": 0.56}}}, "structure": {"cell": {"a": 5.066, "b": 9.508, "c": 5.163, "beta": 90.76}, "sites": [["Ca", "2a", 0, 0, 0], ["Nb", "2b", 0, 0.3267, 0.5], ["F", "4c", 0.1264, 0.175, 0.7331], ["F", "4c", 0.1495, 0.477, 0.7285], ["F", "4c", 0.195, 0.8426, 0.734]], "relaxed_in": "r²SCAN", "starting_structure": "a calculated one from the Alexandria database"}, "ground_state": {"method": "r²SCAN", "program": "dft", "energy_above_hull_meV_per_atom": 35, "magnetic_order": "ferromagnetic", "kind_of_order_is_decided_in_this_method": false}, "notes_on_the_results": {"notes": ["By Löwdin's projections, Nb's d orbitals hold 2.86 electrons, and dxy + dx²−y² − (dxz + dyz)/2 − dz² is −0.65, with z along the axis of Vzz. These counts move charge from anions to cations, so they compare only between sites with like neighbours, and to about 0.03 electron. A positive imbalance makes Vzz more positive, but uneven p orbitals, which aren't counted, often outweigh it.", "The remaining notes are on the crystal's structure and ground state.", "The crystal's relaxation began in space group P312 with 8 atoms in the primitive cell, and didn't keep that symmetry.", "Another structure of this formula, one built by analogy with a form of CaVF₆, in space group R-3, lies 6 meV per atom below the crystal.", "The magnetic order is undecided, since the lowest states are too close to rank with confidence.", "The gap depends on the order: in r²SCAN and on the same k-points, another state, with opposed spins and no net moment, has a gap that is 0.08 eV wider.", "Without a U, the gap in r²SCAN of a compound with moments on an open d shell can be several times too narrow."]}, "run_times": {"this_property": ["r²SCAN single point with electric field gradients (32 atoms, 75 k-points, spin-polarised): 71 s on 16 vCPUs (AMD EPYC).", "r²SCAN single point (32 atoms, 75 k-points, spin-polarised): 48 s on 16 vCPUs (AMD EPYC).", "Together these used 32 vCPU-minutes."]}}